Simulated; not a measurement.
{"material": "amorphous SiO₂/largely crystalline HfO₂ with an oxide layer of 75% Ge and 25% Al", "family": "dipole layers between amorphous silica and largely crystalline hafnia", "design": {"dopant": "Ge", "codopant": "Al", "share": 25}, "added_cations_1e14_per_cm2": {"Al": 1.81, "Ge": 5.44}, "method": "Learned potentials made this structure. NEP89 quenched the two films, and PET-MAD relaxed them, and then, with every mass set to 25 u, melted the middle of the stack at 5000 K, held it at 3200 K for 4.5 ps, cooled it to 1400 K in 9 ps and then to 100 K, and relaxed it. r²SCAN at 500 eV (PAW, Γ point, dipole correction) then relaxed it for up to 12 steps, towards 0.12 eV/Å. Atoms tagged 0 stayed where the potentials put them, and those tagged 2 moved as one body. The undoped stacks' and crystalline oxides' values were calculated beforehand in the DFT code, with the same PAW files. A threshold shift is the vacuum step of a blank, which is the same stack with a layer of HfO₂, less this stack's.", "check_against_measurements": "This method missed its check: for six elements, differences between mean shifts were 0.32 V off, where 0.25 was allowed and predicting no change gives 0.44. That supports a large change's direction, and not its size. The other quantities are unchecked. Measured with Al alone, in other stacks: +40 mV for each 10¹⁴/cm² (Suarez-Segovia et al., IEEE Electron Device Letters), and +0.12 V for 0.56 nm of its oxide (Zheng et al., IEEE Transactions on Electron Devices, 2022). No measured shift was compared for Ge.", "limits": "There is no silicon channel, gate metal or fixed charge, and the layer was put at the interface by hand. The potentials have no explicit long-range electrostatics. PET-MAD's energies favour large dipoles more than r²SCAN's do, so it probably exaggerates differences between layers. The slab's free faces can set its gap. The melt's height is fixed by an assumed volume for each oxide, which the added thickness mostly repeats.", "note": "This is one small glass. Its step scatters from glass to glass by 0.6 to 1.2 V, depending on the layer, so only the mean of many is a prediction. A state's shares are as the DFT code divides it among the atoms, and another division would give other shares.", "zero_of_the_shifts": "The blank only adds HfO₂ to HfO₂, which should shift nothing, yet its vacuum step lies 0.26 ± 0.05 V from that of the stack with no layer, for an unknown cause. So the zero of these shifts is unsure by about that much, and those from the blank were mostly more negative than the measured ones.", "threshold_shift_of_all_cells_V": {"mean": 0.017, "standard_error": 0.077, "cells": 126, "mean_from_the_stack_with_no_layer": 0.277}, "r2SCAN": {"vacuum_step_hafnia_less_silica_eV": -2.27, "slab_gap_eV": 2.843, "highest_filled_state_shares": {"Si": 0.03, "O": 0.95, "Hf": 0.02, "Ge": 0.0, "Al": 0.01}, "lowest_empty_state_shares": {"Si": 0.01, "O": 0.54, "Hf": 0.05, "Ge": 0.38, "Al": 0.01}, "threshold_shift_V": 0.79, "largest_force_left_eV_per_angstrom": 1.262, "dopants": {"Al": {"effective_coordination_number": 4.42, "oxygen_bond_angstrom": 1.818, "share_of_its_oxygens_on_Si": 0.33, "share_of_its_oxygens_on_Hf": 0.67}, "Ge": {"effective_coordination_number": 3.96, "oxygen_bond_angstrom": 1.774, "share_of_its_oxygens_on_Si": 0.11, "share_of_its_oxygens_on_Hf": 0.72}}, "Si_O_Si_bridges": 44, "oxygens_on_one_Si": 8, "O_O_bonds": 0}, "structure_from_the_learned_potentials": {"cell_angstrom": [10.5, 10.5, 29.0], "elements": "Si O Si O O O O O O Si O O Si O O O Si O O O Si O O O Si O O O O O Si O Si Si Si Si Si Si O O O O O Si Si O O O Si O O Si O Si Si O O Si O Si O O O O Si O O O O O Si O O Hf O O O O O O O O Hf Hf O Hf O O Hf O O O O O O O O O Hf Hf Hf Hf Hf Hf Hf O Hf O O O O O Hf Hf Hf Hf O O O Hf O O O Hf O O O Hf O O O O O Hf Hf O O O O Hf O Hf O O O O Ge O Ge O Ge O Ge Ge O Ge O O O O O Al Al O O O O", "tags": "00101001100001000111111100000101000011100011011011010110011001000110111021122122111211212121211222121211122111121121221122221122221212211212122111111111111111111111111", "positions_angstrom": [[4.132, 8.754, 5.962], [2.688, 8.373, 5.26], [9.862, 8.456, 12.894], [7.721, 10.191, 6.323], [8.344, 8.577, 12.32], [3.812, 10.216, 6.569], [1.936, 1.716, 6.08], [2.0, 2.69, 10.376], [7.017, 10.076, 10.656], [5.612, 3.394, 6.674], [0.353, 2.418, 8.17], [10.269, 0.332, 6.676], [8.254, 7.881, 8.497], [9.544, 2.83, 10.314], [8.756, 3.938, 7.932], [3.432, 5.638, 8.38], [9.342, 2.672, 8.763], [1.916, 0.031, 10.706], [4.234, 6.187, 12.272], [7.352, 4.524, 9.946], [4.115, 7.656, 11.52], [5.038, 4.094, 10.899], [8.428, 3.74, 12.355], [1.247, 6.484, 9.883], [0.407, 1.832, 6.632], [3.043, 1.366, 8.349], [9.001, 9.326, 8.48], [4.945, 4.82, 6.25], [0.233, 7.231, 5.581], [0.231, 7.319, 12.205], [9.237, 6.753, 6.02], [3.634, 7.61, 9.964], [8.638, 3.799, 6.305], [2.546, 6.866, 9.005], [3.883, 5.871, 6.825], [1.753, 7.31, 6.107], [0.431, 6.066, 11.221], [8.069, 4.958, 11.326], [6.657, 2.082, 10.372], [9.83, 2.774, 5.804], [2.514, 5.866, 5.93], [5.71, 3.415, 8.278], [9.629, 8.085, 14.478], [1.964, 9.856, 12.194], [7.04, 8.724, 6.104], [5.511, 3.935, 13.49], [0.425, 9.693, 12.749], [8.46, 1.379, 8.285], [6.123, 3.49, 9.829], [8.54, 1.139, 12.047], [4.424, 7.41, 6.85], [7.165, 8.566, 11.18], [5.634, 8.903, 5.299], [5.357, 5.025, 12.199], [9.404, 2.49, 11.901], [9.16, 6.843, 7.643], [8.917, 5.226, 5.592], [2.761, 1.347, 10.014], [7.724, 7.592, 9.992], [3.354, 1.25, 6.781], [6.888, 8.104, 7.625], [9.393, 5.706, 10.847], [7.098, 3.296, 6.008], [4.581, 2.198, 6.269], [8.854, 0.055, 7.435], [2.952, 8.542, 12.235], [6.085, 1.045, 12.787], [1.863, 7.658, 7.727], [6.846, 5.722, 12.126], [5.643, 8.21, 11.641], [7.017, 0.963, 11.482], [8.114, 7.74, 5.357], [9.154, 1.608, 23.686], [2.581, 0.247, 15.662], [5.302, 6.889, 17.563], [6.345, 1.606, 23.736], [9.155, 5.111, 23.684], [0.013, 8.244, 19.784], [1.415, 3.357, 21.924], [3.91, 8.607, 23.687], [2.946, 8.575, 19.996], [1.716, 3.38, 17.566], [4.161, 1.616, 12.945], [10.449, 10.355, 23.313], [5.34, 5.347, 19.49], [8.788, 3.423, 19.445], [3.905, 1.613, 23.682], [7.696, 8.448, 20.031], [7.782, 1.608, 22.213], [7.896, 1.589, 20.177], [3.946, 6.856, 21.727], [5.28, 1.209, 19.786], [9.161, 8.609, 23.687], [1.197, 4.955, 11.998], [1.03, 1.579, 15.697], [3.902, 5.111, 23.688], [6.344, 5.106, 23.737], [3.94, 3.364, 21.727], [8.97, 6.953, 19.512], [5.199, 6.858, 23.313], [10.21, 0.111, 19.806], [2.534, 5.109, 22.211], [1.52, 3.509, 19.46], [1.224, 8.33, 18.154], [3.789, 6.678, 19.473], [6.665, 3.358, 21.923], [10.452, 6.858, 23.308], [2.682, 5.084, 20.131], [10.385, 4.739, 19.335], [10.456, 2.096, 19.627], [1.426, 10.255, 18.814], [9.191, 3.356, 21.729], [4.949, 2.13, 16.969], [5.196, 3.282, 19.92], [7.782, 5.108, 22.213], [3.499, 0.056, 19.44], [9.194, 10.356, 21.729], [1.096, 5.108, 23.734], [8.029, 5.224, 20.177], [6.939, 10.412, 19.362], [1.095, 1.607, 23.74], [6.351, 8.609, 23.738], [6.668, 10.357, 21.921], [5.194, 3.358, 23.311], [6.799, 3.496, 18.648], [8.802, 10.306, 18.558], [6.67, 6.859, 21.926], [5.202, 10.356, 23.311], [1.418, 10.358, 21.925], [3.945, 10.354, 21.73], [4.093, 3.257, 18.364], [9.195, 6.859, 21.727], [9.257, 3.12, 17.26], [2.537, 8.609, 22.213], [2.531, 1.608, 22.214], [2.59, 1.745, 20.165], [3.511, 0.766, 17.519], [1.421, 6.86, 21.919], [8.012, 5.7, 17.58], [10.445, 3.356, 23.313], [1.036, 9.322, 16.246], [7.787, 8.608, 22.214], [1.102, 8.606, 23.736], [2.684, 0.214, 13.47], [3.076, 3.163, 12.948], [5.643, 4.15, 16.368], [0.494, 3.033, 16.42], [6.514, 9.19, 15.984], [6.521, 3.696, 14.876], [6.726, 1.955, 15.38], [7.265, 0.312, 16.01], [9.785, 7.833, 17.372], [5.148, 8.568, 16.993], [9.826, 8.939, 15.955], [8.941, 10.484, 15.771], [8.93, 4.725, 16.408], [3.693, 9.024, 16.172], [0.06, 4.653, 15.752], [4.073, 1.207, 10.98], [7.976, 4.618, 14.952], [2.445, 6.832, 18.056], [1.666, 3.321, 11.966], [6.21, 5.202, 17.868], [0.297, 2.419, 12.629], [5.213, 9.319, 18.658], [6.539, 0.853, 17.536], [4.092, 1.596, 15.217]]}, "structure_after_r2SCAN": {"cell_angstrom": [10.5, 10.5, 29.0], "elements": "Si O Si O O O O O O Si O O Si O O O Si O O O Si O O O Si O O O O O Si O Si Si Si Si Si Si O O O O O Si Si O O O Si O O Si O Si Si O O Si O Si O O O O Si O O O O O Si O O Hf O O O O O O O O Hf Hf O Hf O O Hf O O O O O O O O O Hf Hf Hf Hf Hf Hf Hf O Hf O O O O O Hf Hf Hf Hf O O O Hf O O O Hf O O O Hf O O O O O Hf Hf O O O O Hf O Hf O O O O Ge O Ge O Ge O Ge Ge O Ge O O O O O Al Al O O O O", "tags": "00101001100001000111111100000101000011100011011011010110011001000110111021122122111211212121211222121211122111121121221122221122221212211212122111111111111111111111111", "positions_angstrom": [[4.132, 8.754, 5.962], [2.688, 8.373, 5.26], [9.909, 8.722, 12.724], [7.721, 10.191, 6.323], [8.36, 8.834, 12.223], [3.812, 10.216, 6.569], [1.936, 1.716, 6.08], [2.034, 2.923, 10.332], [7.034, 10.255, 10.589], [5.612, 3.394, 6.674], [0.353, 2.418, 8.17], [10.269, 0.332, 6.676], [8.254, 7.881, 8.497], [9.496, 2.927, 10.307], [8.756, 3.938, 7.932], [3.432, 5.638, 8.38], [9.342, 2.672, 8.763], [1.924, 0.266, 10.662], [4.189, 6.426, 12.188], [7.338, 4.606, 9.879], [4.088, 7.898, 11.461], [4.949, 4.336, 10.721], [8.324, 3.9, 12.302], [1.264, 6.372, 9.817], [0.407, 1.832, 6.632], [3.043, 1.366, 8.349], [9.001, 9.326, 8.48], [4.945, 4.82, 6.25], [0.233, 7.231, 5.581], [0.209, 7.666, 11.852], [9.237, 6.753, 6.02], [3.562, 7.733, 9.936], [8.638, 3.799, 6.305], [2.546, 6.866, 9.005], [3.883, 5.871, 6.825], [1.753, 7.31, 6.107], [0.418, 6.224, 11.179], [8.028, 5.13, 11.231], [6.571, 2.285, 10.625], [9.83, 2.774, 5.804], [2.514, 5.866, 5.93], [5.71, 3.415, 8.278], [9.73, 8.332, 14.294], [2.034, 10.162, 12.163], [7.04, 8.724, 6.104], [5.562, 4.123, 13.188], [0.5, 9.949, 12.695], [8.46, 1.379, 8.285], [6.083, 3.603, 9.81], [8.595, 1.288, 12.077], [4.424, 7.41, 6.85], [7.165, 8.726, 11.109], [5.634, 8.903, 5.299], [5.284, 5.274, 12.001], [9.388, 2.675, 11.9], [9.16, 6.843, 7.643], [8.917, 5.226, 5.592], [2.749, 1.545, 9.963], [7.7, 7.67, 9.995], [3.354, 1.25, 6.781], [6.888, 8.104, 7.625], [9.392, 5.81, 10.826], [7.098, 3.296, 6.008], [4.581, 2.198, 6.269], [8.854, 0.055, 7.435], [3.009, 8.841, 12.214], [6.272, 0.946, 12.966], [1.863, 7.658, 7.727], [6.787, 5.94, 11.946], [5.628, 8.423, 11.549], [7.098, 1.048, 11.527], [8.114, 7.74, 5.357], [9.495, 2.357, 23.065], [2.649, 0.974, 15.436], [5.458, 7.532, 16.983], [6.686, 2.354, 23.115], [9.496, 5.859, 23.062], [0.362, 9.103, 19.207], [1.756, 4.106, 21.303], [4.251, 9.355, 23.066], [3.206, 9.286, 19.38], [2.002, 4.264, 16.871], [4.305, 2.085, 12.748], [10.79, 11.104, 22.692], [5.696, 6.075, 18.916], [9.123, 4.161, 18.816], [4.246, 2.362, 23.061], [8.042, 9.218, 19.406], [8.123, 2.356, 21.592], [8.297, 2.257, 19.525], [4.287, 7.605, 21.106], [5.64, 1.974, 19.026], [9.502, 9.357, 23.065], [1.138, 5.213, 12.142], [1.219, 2.334, 15.3], [4.243, 5.859, 23.066], [6.685, 5.855, 23.116], [4.281, 4.112, 21.106], [9.325, 7.691, 18.9], [5.54, 7.606, 22.692], [10.511, 0.83, 19.142], [2.875, 5.857, 21.59], [1.867, 4.261, 18.774], [1.617, 9.03, 17.542], [4.102, 7.378, 18.868], [7.006, 4.106, 21.302], [10.793, 7.606, 22.687], [3.067, 5.751, 19.552], [10.737, 5.467, 18.757], [10.818, 2.839, 18.958], [1.758, 11.035, 18.137], [9.532, 4.105, 21.108], [5.367, 2.789, 16.495], [5.448, 4.055, 19.314], [8.123, 5.856, 21.591], [3.811, 0.776, 18.874], [9.535, 11.104, 21.108], [1.436, 5.856, 23.113], [8.37, 5.96, 19.559], [7.277, 11.142, 18.613], [1.436, 2.355, 23.119], [6.692, 9.357, 23.117], [7.009, 11.105, 21.3], [5.535, 4.106, 22.69], [7.1, 4.175, 18.059], [9.171, 10.993, 17.83], [7.011, 7.607, 21.305], [5.543, 11.104, 22.69], [1.759, 11.106, 21.303], [4.286, 11.103, 21.109], [4.398, 4.05, 17.742], [9.536, 7.607, 21.105], [9.519, 3.983, 16.65], [2.878, 9.357, 21.592], [2.872, 2.356, 21.592], [2.968, 2.503, 19.568], [3.779, 1.626, 17.07], [1.762, 7.608, 21.298], [8.23, 6.49, 16.971], [10.786, 4.105, 22.692], [1.062, 10.033, 15.705], [8.128, 9.356, 21.593], [1.443, 9.354, 23.115], [2.798, 0.642, 13.3], [3.047, 3.465, 12.886], [5.971, 4.8, 15.808], [0.707, 3.885, 15.819], [6.225, 9.759, 15.237], [6.885, 4.278, 14.347], [7.11, 2.625, 14.873], [7.155, 0.804, 15.016], [10.085, 8.382, 16.953], [5.217, 9.234, 16.535], [9.89, 9.51, 15.553], [8.841, 10.794, 15.059], [9.148, 5.59, 15.768], [3.469, 9.63, 16.346], [0.265, 5.46, 15.079], [4.116, 1.447, 10.869], [8.15, 5.473, 14.341], [2.64, 7.399, 17.592], [1.642, 3.587, 11.899], [6.502, 5.867, 17.264], [0.29, 2.685, 12.586], [5.515, 9.956, 18.178], [6.761, 1.274, 16.76], [4.45, 1.979, 14.828]]}, "run_times": ["melt and quench of 2 cells with the learned potential PET-MAD, 64 runs (167 atoms): 1,915 to 5,042 s each on 4 vCPUs (AMD EPYC, Intel Xeon).", "r²SCAN relaxation, 128 runs (167 atoms): 102 to 1,306 s each on 16 vCPUs (AMD EPYC, Intel Xeon).", "HSE06 single point, 4 runs (167 atoms): 376 to 426 s each on 16 vCPUs (AMD EPYC)."]}